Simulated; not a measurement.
{"formula": "(NH4)2ReBr6", "space_group": "Fm-3m", "property": "band gap", "method": {"name": "HSE06, without phonons or spin–orbit coupling", "program": "dft", "known_error": "In our one test on a magnet of a 4d or 5d metal HSE06's gap was about 2 eV wider than the measured one, and in 44 magnetic insulators of 3d metals it missed by 0.7 eV on average."}, "notes": ["Whether the gap is direct is judged in the zone of the magnetic cell, which is twice as large as the crystal's primitive cell and folds its bands.", "Excitations within a partly filled d shell can absorb light far below this gap.", "Spin–orbit coupling, which is left out, may change this gap.", "The remaining notes are on the crystal's structure and ground state.", "The magnetic orders were compared without spin–orbit coupling, which is strong on Re, and can change which is lowest.", "r²SCAN+rVV10 can choose the wrong magnetic order, or give one to a crystal that really has none."], "caution": "The crystal's structure or ground state is in some doubt; see the notes after the results.", "values": {"band_gap_eV": 2.5, "gap_type": "indirect", "least_direct_gap_eV": 2.73, "band_gap_with_spin_orbit_eV": null}, "structure": {"cell": {"a": 10.329}, "sites": [["N", "8c", 0.25, 0.25, 0.25], ["H", "32f", 0.3074, 0.3074, 0.3074], ["Re", "4a", 0, 0, 0], ["Br", "24e", 0.2434, 0, 0]], "relaxed_in": "r²SCAN+rVV10", "starting_structure": "a measured one from the Crystallography Open Database"}, "ground_state": {"method": "r²SCAN+rVV10", "program": "dft", "energy_above_hull_meV_per_atom": 0, "band_gap_eV": 1.54, "band_gap_with_spin_orbit_eV": 1.52, "magnetic_order": "antiferromagnetic"}, "notes_on_the_results": {"notes": ["HSE06 with spin–orbit coupling isn't set up here for magnets. The change that the coupling makes in r²SCAN+rVV10 would leave a gap of 2.49 eV, but what it does to this partly filled shell there needn't hold in HSE06.", "The remaining notes are on the crystal's structure and ground state.", "In its magnetic order, a distortion strains the crystal by up to 0.2%, which is averaged out in the structure that is given."]}, "run_times": {"this_property": ["HSE06 single point with band energies (34 atoms, 18 k-points, bands at 6 k-points, spin-polarised): 41 s on 16 vCPUs (AMD EPYC)."]}}